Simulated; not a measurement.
{"formula": "LaAsTe", "space_group": "Pnma", "property": "spin–orbit splittings at the band edges", "method": {"name": "r²SCAN with spin–orbit coupling", "program": "dft", "known_error": "In our tests on 11 semiconductors with no atom heavier than tellurium, r²SCAN's split-off energies were typically 5% under the measured ones (in Carrier and Wei, arXiv:cond-mat/0403409), while its gaps are usually too narrow, and its spin splittings have had only one test against measurement (Sakano et al., arXiv:1205.3005)."}, "notes": ["The bands, and so the gap, were made self-consistent with spin–orbit coupling, with no atom moved.", "The crystal has an inversion, which with time reversal keeps every level twofold, so no band's spins are split.", "Coordinates of k are in the reciprocal axes of the conventional cell."], "caution": "The crystal's structure or ground state is in some doubt; see the notes after the results.", "structure": {"cell": {"a": 7.902, "b": 4.179, "c": 10.343}, "sites": [["La", "4c", 0.2233, 0.25, 0.1559], ["As", "4c", 0.0879, 0.25, 0.4615], ["Te", "4c", 0.0919, 0.25, 0.8491]], "relaxed_in": "r²SCAN+rVV10", "starting_structure": "a measured one from the Crystallography Open Database"}, "values": {"r²SCAN_gap_without_the_coupling_eV": 0.24, "r²SCAN_gap_with_the_coupling_eV": 0.2, "valence_top_at": "near k = (0.33, 0, 0)", "conduction_bottom_at": "zone-boundary point k = (0.5, 0, 0.5)", "valence_spin_splitting_meV": 0, "valence_spin_splitting_coefficient_α_eV_Å": 0, "conduction_spin_splitting_meV": 0, "conduction_spin_splitting_coefficient_α_eV_Å": 0}, "ground_state": {"method": "r²SCAN+rVV10", "program": "dft", "energy_above_hull_meV_per_atom": 0, "magnetic_order": "none"}, "notes_on_the_results": {"notes": ["Without the coupling, neither edge is a threefold level that lies clear of the other bands, so no split-off energy is given.", "The remaining notes are on the crystal's structure and ground state.", "In r²SCAN+rVV10, a gap as narrow as this crystal's is often half the real one, or less."]}, "run_times": {"this_property": ["r²SCAN single point, 2 runs (12 atoms): 9 s (36 k-points) and 25 s (120 k-points) on 4 vCPUs (AMD EPYC).", "r²SCAN single point with band energies (12 atoms, 72 k-points, bands at 75 k-points): 13 s on 16 vCPUs (AMD EPYC).", "r²SCAN single point with band energies, 2 runs (12 atoms, 72 k-points, bands at 11 k-points): 17 to 18 s each on 4 vCPUs (AMD EPYC).", "r²SCAN+SOC single point with band energies (12 atoms, 40 k-points, with a search for the band edges over many further k-points): 24 s on 16 vCPUs (AMD EPYC).", "Together these used 14 vCPU-minutes."]}}